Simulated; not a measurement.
{"formula": "CrTiF6", "space_group": "I4/mmm", "property": "relaxed structure and formation energy", "method": {"name": "r²SCAN+U (U = 1 eV on Cr and 1.4 eV on Ti)", "program": "dft", "known_error": "On oxides and halides with a U in our tests, it missed measured formation enthalpies by 0.03 eV per atom and volumes by 1% on average. Its competing phases and elements may have used any of our builds. Put on one zero, their energies agreed within 0.13 meV per atom in nine of ten, but about one magnetic run in fifty ended in another state."}, "notes": ["A learned potential took the relaxation's first steps, and DFT finished it. No distortion of lower symmetry was looked for, except any that an order of spins or orbitals brings, so the crystal may be unstable against one.", "The hull is built from a list of measured and predicted phases of these elements, in the same method. Most of those were relaxed by a learned potential and then loosely by DFT, which in a few left the potential's cell as it was.", "The energies of the metals with a U, and of O₂, F₂ and Cl₂, each have a shift that is fitted to measured formation enthalpies.", "In our tests on fluorides of Cr and Co, the method favoured the metal's higher valence by about 0.2 eV per metal atom, which bears on the energy above the hull.", "A label such as F1 counts that element's sites, in the structure's order.", "The formation energy is relative to Cr's fitted energy, Ti's fitted energy and F₂'s fitted energy.", "Its gap is called direct or indirect in the zone of the magnetic cell, which is twice as large as the crystal's primitive cell and folds its bands.", "In our tests on five chlorides and bromides, the gap in r²SCAN with a U was up to 1.5 eV too narrow. We have tested no fluoride, whose gap may be several eV too narrow.", "r²SCAN+U can choose the wrong magnetic order, or give one to a crystal that really has none.", "With a U, an order of the d orbitals can distort a crystal far more than it really does."], "caution": "Some of these results are doubtful; see the notes after them.", "values": {"formation_energy_eV_per_atom": -3.287, "energy_above_hull_meV_per_atom": 78, "band_gap_eV": 0.48, "gap_is_direct": false, "least_direct_gap_eV": 0.49, "density_g_per_cm3": 2.86, "volume_Å3_per_atom": 15.52, "magnetic_order": "antiferromagnetic", "kind_of_order_is_decided_in_this_method": true, "net_moment_μB_per_formula_unit": 0.0, "dimensions_of_bonding": 3, "is_polar": false, "nearest_neighbours_Å": {"Ti–F": 1.85, "Cr–F": 1.99}, "neighbours": {"Cr": "6 F (4 at 1.99 and 2 at 2.27 Å) [CrF₆ octahedron, uneven bonds]", "Ti": "6 F (2 at 1.85 and 4 at 1.89 Å) [TiF₆ octahedron]", "F1": "1 Ti at 1.85 Å and 1 Cr at 2.27 Å (Ti–F–Cr 180°)", "F2": "1 Ti at 1.89 Å and 1 Cr at 1.99 Å (Ti–F–Cr 180°)"}, "shortest_distances_of_other_pairs_Å": {"Cr–Ti": 3.88}, "lowest_mixture_of_other_formulas": [{"formula": "CrF3", "space_group": "R-3c", "share_of_atoms": 0.5, "formation_energy_eV_per_atom": -3.044, "structure_is_from": "the Materials Project"}, {"formula": "TiF3", "space_group": "C2/c", "share_of_atoms": 0.5, "formation_energy_eV_per_atom": -3.682, "structure_is_from": "the Materials Project"}], "energy_above_that_mixture_meV_per_atom": 77}, "structure": {"cell": {"a": 5.491, "c": 8.235}, "sites": [["Cr", "2a", 0, 0, 0], ["Ti", "2b", 0, 0, 0.5], ["F", "4e", 0, 0, 0.2755], ["F", "8h", 0.2563, 0.2563, 0]], "relaxed_in": "r²SCAN+U (U = 1 eV on Cr and 1.4 eV on Ti)", "before_relaxation": {"source": "a guess, made by putting other elements into another crystal's structure, and relaxing or resizing it with learned potentials", "space_group": "Fm-3m", "cell": {"a": 7.726}, "sites": [["Cr", "4a", 0, 0, 0], ["Ti", "4b", 0.5, 0.5, 0.5], ["F", "24e", 0.2485, 0, 0]]}}, "notes_on_the_results": {"notes": ["The crystal's relaxation began in space group Fm-3m with 8 atoms in the primitive cell, and didn't keep that symmetry.", "Through its 6 F, Cr shares corners with 6 Ti. Through its 6 F, Ti shares corners with 6 Cr.", "The crystal lies 78 meV per atom above another structure of this formula, one from our own calculations in space group P-1. That structure has a formation energy of −3.365 eV per atom and 12.5 Å³ per atom, and is listed with 8 atoms in its primitive cell. On its own mesh of k-points, that structure's gap is 1.2 eV in r²SCAN+U (a full calculation may find another magnetic order, and a gap that differs by about 1 eV).", "Occupations of the d shells' natural orbitals, out of 1 for each spin, with U = 1 eV on Cr and 1.4 eV on Ti: Cr, majority 0.97 × 3, 0.95, 0.15 and minority 0.12, 0.07, 0.05, 0.03 × 2; Ti, majority 0.28, 0.23, 0.18, 0.16, 0.15 and minority 0.25, 0.23, 0.17, 0.15 × 2.", "The electrons with a U may settle in several states, and this is the lowest that a search found in this cell. The orbitals with a U have less symmetry than the starting structure, and the atoms were free to follow."]}, "run_times": {"relaxation_and_ground_state": ["The learned potential PET-OMat, first guess at the structure, which DFT may not use (8 atoms): 7 s on 4 vCPUs (AMD EPYC).", "r²SCAN+U single point (8 atoms, 4×4×4 k-mesh, spin-polarised): 6 s on 4 vCPUs (AMD EPYC).", "r²SCAN+U search for the lowest filling of the orbitals, 3 runs (spin-polarised, light settings): from 7 s (16 atoms, 16 k-points) to 25 s (8 atoms, 3×3×3 k-mesh) on 4 vCPUs (AMD EPYC), summing to 45 s.", "r²SCAN+U single point, 16 runs (spin-polarised): from 6 s (8 atoms, 4×4×4 k-mesh) to 15 s (16 atoms, 72 k-points, light settings) on 4 vCPUs (AMD EPYC), summing to 2.3 min.", "r²SCAN+U single point, 2 runs (16 atoms, spin-polarised): 9 s (108 k-points, light settings) and 36 s (216 k-points) on 16 vCPUs.", "r²SCAN+U relaxation, 2 runs (8 atoms, spin-polarised): 15 s (6×6×6 k-mesh, 6 steps) and 17 s (144 k-points, 8 steps) on 4 vCPUs (AMD EPYC).", "r²SCAN+U single point with band energies, 2 runs (16 atoms, 216 k-points, spin-polarised): 9 s (bands at 19 k-points) and 22 s (bands at 110 k-points) on 16 vCPUs (AMD EPYC).", "Together these used 36 vCPU-minutes."]}}